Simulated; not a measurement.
{"material": "amorphous SiO₂/largely crystalline HfO₂ with an oxide layer of 75% Ti and 25% Nb", "family": "dipole layers between amorphous silica and largely crystalline hafnia", "design": {"dopant": "Ti", "codopant": "Nb", "share": 25}, "added_cations_1e14_per_cm2": {"Nb": 1.81, "Ti": 5.44}, "method": "Learned potentials made this structure. NEP89 quenched the two films, and PET-MAD relaxed them, and then, with every mass set to 25 u, melted the middle of the stack at 5000 K, held it at 3200 K for 4.5 ps, cooled it to 1400 K in 9 ps and then to 100 K, and relaxed it. r²SCAN at 500 eV (PAW, Γ point, dipole correction) then relaxed it for up to 12 steps, towards 0.12 eV/Å. Atoms tagged 0 stayed where the potentials put them, and those tagged 2 moved as one body. The undoped stacks' and crystalline oxides' values were calculated beforehand in the DFT code, with the same PAW files. A threshold shift is the vacuum step of a blank, which is the same stack with a layer of HfO₂, less this stack's.", "check_against_measurements": "This method missed its check: for six elements, differences between mean shifts were 0.32 V off, where 0.25 was allowed and predicting no change gives 0.44. That supports a large change's direction, and not its size. The other quantities are unchecked. No measured shift was compared for Nb. Measured with Ti alone, in other stacks: about +0.25 V for 1 nm of its oxide (Maeng et al., Applied Physics Letters 96, 082905, 2010).", "limits": "There is no silicon channel, gate metal or fixed charge, and the layer was put at the interface by hand. The potentials have no explicit long-range electrostatics. PET-MAD's energies favour large dipoles more than r²SCAN's do, so it probably exaggerates differences between layers. The slab's free faces can set its gap. The melt's height is fixed by an assumed volume for each oxide, which the added thickness mostly repeats.", "note": "This is one small glass. Its step scatters from glass to glass by 0.6 to 1.2 V, depending on the layer, so only the mean of many is a prediction. A state's shares are as the DFT code divides it among the atoms, and another division would give other shares.", "zero_of_the_shifts": "The blank only adds HfO₂ to HfO₂, which should shift nothing, yet its vacuum step lies 0.26 ± 0.05 V from that of the stack with no layer, for an unknown cause. So the zero of these shifts is unsure by about that much, and those from the blank were mostly more negative than the measured ones. This layer's mean shift is negative from the blank and positive from the stack with no layer, so the calculation doesn't show which way it moves a threshold.", "threshold_shift_of_all_cells_V": {"mean": -0.107, "standard_error": 0.066, "cells": 125, "mean_from_the_stack_with_no_layer": 0.155}, "r2SCAN": {"vacuum_step_hafnia_less_silica_eV": -1.966, "slab_gap_eV": 3.195, "highest_filled_state_shares": {"Si": 0.01, "O": 0.95, "Hf": 0.01, "Ti": 0.03, "Nb": 0.0}, "lowest_empty_state_shares": {"Si": 0.01, "O": 0.22, "Hf": 0.0, "Ti": 0.76, "Nb": 0.0}, "threshold_shift_V": 0.573, "largest_force_left_eV_per_angstrom": 0.056, "dopants": {"Nb": {"effective_coordination_number": 4.38, "oxygen_bond_angstrom": 1.895, "share_of_its_oxygens_on_Si": 0.3, "share_of_its_oxygens_on_Hf": 0.5}, "Ti": {"effective_coordination_number": 4.13, "oxygen_bond_angstrom": 1.862, "share_of_its_oxygens_on_Si": 0.45, "share_of_its_oxygens_on_Hf": 0.2}}, "Si_O_Si_bridges": 42, "oxygens_on_one_Si": 12, "O_O_bonds": 0}, "structure_from_the_learned_potentials": {"cell_angstrom": [10.5, 10.5, 29.0], "elements": "Si O O O O O O O O O Si Si O Si O O O O O Si O O Si Si Si O O Si O O O O O Si Si Si Si O O O Si O Si O O Si O Si O O O O O O O Si Si O O Si O Si Si O O Si O O O O O Si Hf Hf O Hf Hf O O O Hf O Hf O O O O O O O O O O O Hf Hf O O O O O O O O O O O Hf O O O Hf O Hf Hf O Hf O O Hf O Hf Hf O O Hf O O Hf O O Hf Hf O Hf O O O Hf O Hf O O Hf Ti Ti O O O O Nb Nb O O O Ti O Ti O Ti Ti O O O O O O O O", "tags": "0100100000001111101000011001101000111101010101101010101100100110000111101112121222122222222111221122211212211212121112121222111221112121111212211111111111111111111111111", "positions_angstrom": [[1.001, 0.464, 6.171], [0.711, 9.177, 9.808], [0.733, 9.462, 5.545], [10.414, 1.648, 5.83], [10.328, 3.806, 16.725], [9.079, 9.995, 8.509], [3.467, 5.588, 7.384], [7.79, 6.24, 5.183], [2.524, 7.428, 5.558], [0.857, 7.606, 7.496], [3.625, 1.691, 6.635], [9.263, 5.832, 5.766], [0.147, 1.212, 10.073], [3.851, 8.785, 11.281], [4.887, 3.408, 11.558], [7.158, 4.338, 12.018], [7.634, 6.849, 11.57], [1.061, 4.887, 7.733], [1.957, 7.273, 14.466], [0.24, 6.236, 8.126], [2.949, 3.075, 7.122], [9.174, 3.035, 7.863], [0.988, 7.881, 5.894], [5.48, 6.893, 15.231], [3.742, 2.854, 10.52], [4.939, 6.402, 5.235], [7.831, 2.153, 5.805], [0.963, 1.572, 11.461], [2.808, 7.774, 10.521], [4.55, 7.909, 7.315], [4.811, 1.888, 9.797], [6.599, 3.22, 7.863], [0.977, 0.293, 7.777], [2.572, 4.368, 7.996], [8.136, 5.278, 11.145], [0.074, 10.433, 9.064], [1.159, 7.8, 10.517], [7.359, 9.066, 10.365], [10.41, 6.859, 5.174], [5.256, 8.124, 11.843], [3.802, 6.824, 6.35], [7.417, 2.552, 10.178], [9.294, 2.764, 6.239], [8.067, 4.889, 9.547], [5.089, 1.95, 5.967], [6.488, 7.792, 10.865], [3.042, 3.982, 9.531], [7.906, 3.385, 8.84], [0.95, 5.114, 14.093], [3.947, 0.714, 7.868], [6.829, 1.723, 12.548], [9.305, 6.053, 7.39], [7.711, 9.754, 13.382], [6.349, 5.993, 7.345], [9.118, 3.357, 14.353], [6.506, 2.93, 11.536], [7.565, 9.588, 8.839], [6.233, 4.165, 5.408], [0.689, 7.865, 12.043], [6.339, 5.727, 5.738], [6.504, 0.295, 8.613], [4.938, 0.468, 9.098], [6.902, 0.634, 13.775], [2.498, 0.951, 5.723], [7.126, 8.416, 7.82], [6.422, 2.822, 6.276], [9.533, 4.225, 5.514], [0.46, 6.552, 9.704], [5.78, 7.052, 9.618], [2.533, 1.95, 11.126], [4.398, 9.82, 10.114], [5.906, 7.376, 8.05], [1.861, 2.762, 19.746], [8.817, 3.064, 19.642], [2.054, 1.576, 17.939], [8.828, 7.062, 23.398], [5.529, 8.203, 19.682], [1.824, 8.316, 21.813], [3.861, 0.279, 16.336], [1.827, 0.342, 22.008], [3.577, 9.728, 22.297], [5.326, 8.316, 21.815], [6.854, 5.301, 18.1], [0.08, 5.912, 23.821], [3.577, 3.105, 23.768], [8.827, 5.59, 22.012], [0.077, 8.352, 23.77], [5.325, 3.066, 21.812], [7.073, 3.104, 23.768], [7.076, 8.355, 23.773], [3.578, 0.665, 23.822], [5.472, 9.483, 18.182], [3.521, 4.132, 20.135], [2.96, 5.816, 16.472], [3.577, 4.477, 22.297], [0.077, 9.727, 22.3], [8.822, 4.81, 18.555], [9.121, 6.287, 13.924], [0.078, 3.104, 23.766], [7.076, 0.665, 23.826], [1.827, 3.067, 21.812], [10.305, 7.08, 19.422], [0.182, 4.174, 20.147], [3.578, 5.914, 23.824], [5.378, 1.445, 18.204], [8.826, 8.316, 21.815], [5.329, 0.341, 22.008], [0.094, 0.336, 18.061], [7.322, 7.155, 19.107], [5.326, 5.591, 22.009], [2.079, 6.469, 18.948], [7.076, 9.727, 22.302], [1.978, 10.015, 14.741], [1.828, 7.062, 23.395], [5.307, 2.807, 19.728], [0.023, 1.717, 19.533], [7.094, 0.435, 18.511], [8.826, 0.34, 22.013], [10.478, 6.575, 16.602], [5.328, 1.812, 23.396], [3.582, 9.184, 20.015], [8.827, 1.813, 23.397], [5.326, 7.062, 23.398], [7.075, 5.916, 23.822], [7.156, 1.723, 20.021], [3.698, 0.187, 18.353], [0.794, 0.228, 12.366], [0.078, 0.665, 23.822], [1.828, 1.814, 23.395], [4.849, 6.471, 19.234], [1.734, 9.561, 18.154], [1.646, 8.246, 19.683], [7.075, 4.478, 22.297], [1.882, 4.015, 18.09], [0.078, 4.478, 22.296], [0.069, 9.528, 20.188], [6.952, 4.233, 20.088], [4.536, 8.234, 15.394], [8.836, 8.348, 19.682], [1.83, 5.592, 22.005], [0.235, 5.444, 18.211], [3.573, 8.356, 23.767], [8.826, 3.066, 21.813], [3.611, 5.305, 18.276], [2.79, 5.589, 14.761], [0.165, 6.816, 14.83], [5.838, 6.332, 16.691], [3.138, 9.323, 12.637], [7.124, 9.561, 20.189], [5.215, 4.05, 18.133], [3.864, 9.849, 14.778], [1.337, 2.75, 16.464], [8.857, 9.705, 18.143], [0.384, 2.819, 12.274], [4.561, 5.887, 14.319], [1.154, 9.244, 13.299], [7.425, 4.026, 16.536], [8.298, 7.942, 13.61], [5.313, 0.223, 13.941], [8.451, 2.753, 15.956], [10.132, 4.227, 13.173], [7.45, 1.336, 15.153], [0.156, 1.225, 16.257], [9.629, 5.095, 11.637], [8.501, 1.853, 17.862], [2.476, 3.449, 15.244], [6.846, 7.44, 14.523], [3.553, 1.54, 19.952], [10.018, 8.58, 14.312]]}, "structure_after_r2SCAN": {"cell_angstrom": [10.5, 10.5, 29.0], "elements": "Si O O O O O O O O O Si Si O Si O O O O O Si O O Si Si Si O O Si O O O O O Si Si Si Si O O O Si O Si O O Si O Si O O O O O O O Si Si O O Si O Si Si O O Si O O O O O Si Hf Hf O Hf Hf O O O Hf O Hf O O O O O O O O O O O Hf Hf O O O O O O O O O O O Hf O O O Hf O Hf Hf O Hf O O Hf O Hf Hf O O Hf O O Hf O O Hf Hf O Hf O O O Hf O Hf O O Hf Ti Ti O O O O Nb Nb O O O Ti O Ti O Ti Ti O O O O O O O O", "tags": "0100100000001111101000011001101000111101010101101010101100100110000111101112121222122222222111221122211212211212121112121222111221112121111212211111111111111111111111111", "positions_angstrom": [[1.001, 0.464, 6.171], [0.729, 9.197, 9.812], [0.733, 9.462, 5.545], [10.414, 1.648, 5.83], [10.428, 3.733, 16.599], [9.079, 9.995, 8.509], [3.467, 5.588, 7.384], [7.79, 6.24, 5.183], [2.524, 7.428, 5.558], [0.857, 7.606, 7.496], [3.625, 1.691, 6.635], [9.263, 5.832, 5.766], [0.157, 1.23, 10.053], [3.863, 8.766, 11.23], [4.932, 3.416, 11.545], [7.219, 4.333, 12.017], [7.676, 6.848, 11.529], [1.061, 4.887, 7.733], [2.134, 7.146, 14.323], [0.24, 6.236, 8.126], [2.949, 3.075, 7.122], [9.174, 3.035, 7.863], [0.988, 7.881, 5.894], [5.639, 6.816, 15.013], [3.775, 2.865, 10.513], [4.939, 6.402, 5.235], [7.831, 2.153, 5.805], [0.986, 1.62, 11.419], [2.798, 7.75, 10.52], [4.55, 7.909, 7.315], [4.828, 1.875, 9.804], [6.599, 3.22, 7.863], [0.977, 0.293, 7.777], [2.572, 4.368, 7.996], [8.157, 5.275, 11.101], [0.074, 10.44, 9.06], [1.151, 7.808, 10.508], [7.352, 9.063, 10.361], [10.41, 6.859, 5.174], [5.248, 8.098, 11.827], [3.802, 6.824, 6.35], [7.449, 2.545, 10.176], [9.294, 2.764, 6.239], [8.029, 4.898, 9.514], [5.089, 1.95, 5.967], [6.495, 7.782, 10.86], [3.065, 3.988, 9.526], [7.906, 3.385, 8.84], [1.032, 5.031, 14.031], [3.947, 0.714, 7.868], [6.88, 1.713, 12.535], [9.305, 6.053, 7.39], [7.889, 9.734, 13.222], [6.349, 5.993, 7.345], [9.145, 3.327, 14.237], [6.548, 2.927, 11.535], [7.565, 9.588, 8.839], [6.233, 4.165, 5.408], [0.648, 7.888, 12.028], [6.339, 5.727, 5.738], [6.504, 0.295, 8.613], [4.944, 0.466, 9.085], [7.02, 0.553, 13.684], [2.498, 0.951, 5.723], [7.126, 8.416, 7.82], [6.422, 2.822, 6.276], [9.533, 4.225, 5.514], [0.445, 6.569, 9.699], [5.788, 7.039, 9.616], [2.566, 1.962, 11.12], [4.408, 9.791, 10.072], [5.906, 7.376, 8.05], [1.972, 2.668, 19.567], [8.924, 2.992, 19.455], [2.152, 1.495, 17.76], [8.94, 6.967, 23.216], [5.656, 8.122, 19.492], [1.937, 8.222, 21.631], [3.97, 0.182, 16.17], [1.94, 0.247, 21.826], [3.689, 9.634, 22.115], [5.439, 8.222, 21.633], [6.948, 5.246, 17.933], [0.192, 5.818, 23.639], [3.689, 3.011, 23.586], [8.94, 5.495, 21.83], [0.189, 8.257, 23.588], [5.438, 2.971, 21.63], [7.185, 3.01, 23.585], [7.189, 8.26, 23.591], [3.691, 0.571, 23.64], [5.592, 9.392, 17.999], [3.633, 4.049, 19.97], [3.168, 5.703, 16.308], [3.69, 4.382, 22.115], [0.189, 9.632, 22.118], [8.926, 4.766, 18.417], [9.279, 6.255, 13.802], [0.19, 3.009, 23.584], [7.188, 0.57, 23.644], [1.94, 2.972, 21.63], [10.432, 7.016, 19.257], [0.302, 4.095, 19.968], [3.69, 5.82, 23.642], [5.489, 1.354, 18.028], [8.938, 8.222, 21.633], [5.441, 0.246, 21.826], [0.196, 0.276, 17.89], [7.452, 7.096, 18.937], [5.438, 5.496, 21.826], [2.215, 6.394, 18.802], [7.189, 9.632, 22.12], [2.046, 9.869, 14.722], [1.941, 6.967, 23.213], [5.424, 2.717, 19.54], [0.147, 1.638, 19.384], [7.211, 0.352, 18.312], [8.938, 0.246, 21.83], [10.659, 6.532, 16.484], [5.44, 1.717, 23.213], [3.701, 9.094, 19.832], [8.939, 1.718, 23.215], [5.439, 6.967, 23.216], [7.188, 5.821, 23.64], [7.273, 1.639, 19.824], [3.809, 0.096, 18.171], [0.813, 0.318, 12.382], [0.19, 0.57, 23.64], [1.94, 1.719, 23.213], [5.05, 6.376, 18.959], [1.835, 9.485, 17.978], [1.755, 8.178, 19.498], [7.188, 4.383, 22.115], [1.993, 3.926, 17.913], [0.19, 4.383, 22.114], [0.181, 9.464, 20.011], [7.06, 4.14, 19.926], [4.661, 8.126, 15.252], [8.955, 8.279, 19.498], [1.942, 5.497, 21.823], [0.344, 5.358, 18.073], [3.685, 8.261, 23.585], [8.938, 2.972, 21.631], [3.708, 5.204, 18.14], [2.947, 5.461, 14.603], [0.346, 6.774, 14.721], [6.122, 6.265, 16.436], [3.155, 9.365, 12.566], [7.235, 9.489, 20.004], [5.319, 3.963, 17.96], [3.962, 9.718, 14.627], [1.443, 2.686, 16.289], [8.976, 9.62, 17.957], [0.409, 2.892, 12.182], [4.714, 5.793, 14.133], [1.171, 9.304, 13.251], [7.521, 3.876, 16.449], [8.468, 7.92, 13.461], [5.456, 0.059, 13.842], [8.575, 2.655, 15.83], [10.147, 4.278, 13.096], [7.574, 1.19, 15.088], [0.256, 1.176, 16.077], [9.67, 5.116, 11.524], [8.677, 1.748, 17.721], [2.614, 3.354, 15.079], [6.951, 7.42, 14.253], [3.663, 1.454, 19.772], [10.132, 8.55, 14.292]]}, "run_times": ["melt and quench of 2 cells with the learned potential PET-MAD, 64 runs (169 atoms): 2,472 to 5,498 s each on 4 vCPUs (AMD EPYC, Intel Xeon).", "r²SCAN relaxation, 127 runs (169 atoms): 113 to 826 s each on 16 vCPUs (AMD EPYC, Intel Xeon).", "HSE06 single point, 4 runs (169 atoms): 507 to 950 s each on 16 vCPUs (AMD EPYC, Intel Xeon)."]}